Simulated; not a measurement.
{"formula": "Zr4AuGa", "space_group": "P4/mcc", "property": "Mössbauer parameters", "of": {"nucleus": "197Au"}, "method": {"name": "r²SCAN", "program": "dft", "known_error": "Those of linear gold(I) were 11 to 38% too small, and those of square-planar gold(III) up to 1.9 mm/s off, most of all where the measured one is near zero."}, "notes": ["Spin–orbit coupling is left out, which can move the gradients at and beside Au. In our tests it moved some heavy elements' by next to nothing, and Bi's in Bi₂Se₃ by over half.", "The line was fitted to shifts from −1.47 to +2.45 mm/s, so one outside that range may be further off."], "structure": {"cell": {"a": 6.777, "c": 5.432}, "sites": [["Zr", "8m", 0.1579, 0.3486, 0], ["Au", "2a", 0, 0, 0.25], ["Ga", "2c", 0.5, 0.5, 0.25]], "relaxed_in": "r²SCAN", "starting_structure": "a calculated one from the Alexandria database"}, "values": {"sites": {"Au": {"isomer_shift_mm_per_s": null, "quadrupole_splitting_mm_per_s": 0.53, "Vzz_1e21_V_per_m2": 4.97, "asymmetry": 0, "Vzz_axis": "along c (towards a neighbouring Au)"}}}, "ground_state": {"method": "r²SCAN", "program": "dft", "energy_above_hull_meV_per_atom": 41, "magnetic_order": "none"}, "notes_on_the_results": {"notes": ["The parameters are for atoms at rest. Velocities are for the γ ray of 77.3 keV. The splitting has the sign of eQVzz, for the ground level's tabulated quadrupole moment Q of +547 mb (Stone, IAEA, INDC(NDS)-0833, 2021).", "At Au the isomer shift comes out as +6.17 mm/s.", "At Au, a coarser mesh of k-points changes the quadrupole splitting by 0.06 mm/s.", "By Löwdin's projections in the DFT code, Au's d orbitals hold 9.47 electrons, and dxy + dx²−y² − (dxz + dyz)/2 − dz² is +0.01, with z along the axis of Vzz. These counts move charge from anions to cations, so they compare only between sites with like neighbours, and to about 0.03 electron. A positive imbalance makes Vzz more positive, but uneven p orbitals, which aren't counted, often outweigh it.", "The isomer shift is against a source in Pt, from the density at the nucleus by a straight line that is fitted to the measured shifts of 12 sites. It misses those by nearly a fifth of their range, so the shift isn't given as a value."]}, "run_times": {"this_property": ["r²SCAN single point with electric field gradients (12 atoms, 768 k-points): 92 s on 4 vCPUs (Intel Xeon).", "r²SCAN single point with electric field gradients on a coarser k-mesh as a check (12 atoms, 360 k-points): 15 s on 4 vCPUs (Intel Xeon).", "r²SCAN single point (12 atoms, 360 k-points): 44 s on 4 vCPUs (Intel Xeon).", "Together these used 10 vCPU-minutes."]}}